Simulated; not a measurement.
{"formula": "CuMgVO4", "space_group": "Cmcm", "property": "point defect", "of": {"defect": "Mo on V's site"}, "method": {"name": "HSE06 supercell at one k-point, with the atoms held where r²SCAN left them after a search in PBEsol, and corrected for its size", "program": "VASP 6.6.1, with our DFT code for the band gap and the permittivities, and pydefect 0.10.1 for the correction"}, "notes": ["Charges from +1 to −1 were calculated, in a supercell of 84 atoms whose images lie 9.6 Å apart. There, at one mean-value k-point, away from Γ, VASP relaxed nine defect structures with PBEsol, and then, with r²SCAN, the best at each charge that the defect held. A relaxation stops, often at its first step in the second functional, once it is predicted to gain under 4 meV more in the first or 8 meV in the second, and that gain is counted. One that runs out of steps may have up to 50 meV left. The size correction (after Kumagai and Oba) uses a static permittivity of 9.6 to 16.5 by axis.", "Only the nearest neighbours are listed, so longer bonds may be left out.", "In such a compound of V, HSE06's gap may be too wide as well as too narrow, and the levels' depths err with it.", "The remaining notes are on the crystal's structure and ground state.", "r²SCAN binds monovalent Cu in oxides too weakly against divalent Cu and the metal, by about 0.1 eV for each Cu atom in our test against measurement. So it makes Cu₂O unstable against CuO and Cu, though the real one is stable.", "r²SCAN puts Cu's and Ag's filled d levels too high, so such a compound's gap is typically 0.8 to 1.5 eV too narrow, and can close."], "caution": "Some of these results are doubtful; see the notes after them.", "values": {"host_band_gap_eV": 2.64, "stable_charges": [1, 0], "further_charges_may_be_stable": true, "transition_levels": [{"charges": "+1/0", "above_valence_band_eV": 1.73, "below_conduction_band_eV": 0.91}]}, "structure": {"cell": {"a": 5.7, "b": 8.624, "c": 6.246}, "sites": [["Cu", "4c", 0, 0.3362, 0.25], ["Mg", "4a", 0, 0, 0], ["V", "4c", 0, 0.6436, 0.25], ["O", "8f", 0, 0.2412, 0.5299], ["O", "8g", 0.2479, 0.0231, 0.25]], "relaxed_in": "r²SCAN", "starting_structure": "a calculated one from the Materials Project"}, "ground_state": {"method": "r²SCAN", "program": "our DFT code", "energy_above_hull_meV_per_atom": 19, "magnetic_order": "none"}, "notes_on_the_results": {"notes": ["VASP then ran HSE06 on three of the defect's structures and on the perfect cell, with the atoms held. Those are the states that were stable in r²SCAN or might become so, with any other spin that lay lowest in PBEsol but that neither of the two could hold, and the hybrid hasn't tested any other charge. The valence-band top is the perfect cell's highest level, moved by r²SCAN's step from its k-point to the true top, and the gap of 2.6 eV is HSE06's by our DFT code.", "As the Fermi level rises through the gap, the defect's charge goes from +1 to 0. (+1/0) lies 1.73 eV above the valence-band top and 0.91 eV below the conduction-band bottom. No negative state was found to be stable in the gap (but no starting structure put a second electron into the first one's distortion).", "Counting from the valence-band top, the study from r²SCAN's energies, in the same gap, has (+1/0) at 1.74 eV. That study's energy at a charge of 0 isn't plain r²SCAN's, whose self-interaction tends to spread a carrier. The trapped electron's energy is taken from its orbital, as calculated in the same structure without that carrier.", "At a charge of +1, it has 4 O at 1.76 to 1.81 Å, where V had 4 O at 1.70 to 1.77 Å. At a charge of 0, with one unpaired electron and 78% of the atoms' spin on one Mo, it has 4 O at 1.79 to 1.89 Å, where V had 4 O at 1.70 to 1.77 Å.", "With self-interaction taken out, the study in r²SCAN traps an electron 0.90 eV from the conduction-band bottom, at a charge of 0. Methods can differ by half an eV or more on such a carrier, even on one structure.", "Where Mo has a partly filled d or f shell, its levels are less sure, since its structures and spins come from semilocal functionals, and a hybrid too can misplace such a shell. At a charge of −1 the extra electrons spread widely from each of the search's usual starting structures that settled in PBEsol, whose conduction band lies too low. A DX centre isn't ruled out."], "on_the_method": {"known_error": "Twenty donors' levels were 0.13 eV from measured ones on average, but the eight deeper than 0.1 eV were 0.3 off and the worst 1.2."}}, "run_times": {"this_property": ["Our DFT code, r²SCAN single point (14 atoms, 60 k-points): 9 s on 4 vCPUs (AMD EPYC).", "Our DFT code, HSE06 single point with band energies (14 atoms, 180 k-points, bands at 3 k-points): 1.7 min on 16 vCPUs (AMD EPYC).", "Our DFT code, r²SCAN single point with band energies (14 atoms, 180 k-points, bands at 4 k-points): 14 s on 4 vCPUs (AMD EPYC).", "Our DFT code, r²SCAN DFPT Γ-point phonons, permittivity and Born charges with their ground state (14 atoms, 128 k-points, further k-points of its own for the field's response): 36 s on 16 vCPUs (AMD EPYC).", "pydefect, finite-size charge corrections, 15 runs: 2 to 4 s each on 4 vCPUs (AMD EPYC), summing to 39 s.", "Its runs, timed or not, include those on the perfect crystal, and the semilocal search for the defect's structures."]}}